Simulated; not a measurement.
{"formula": "Ca2Pt3O8", "space_group": "R-3m", "property": "large polarons", "method": {"name": "r²SCAN, by Fröhlich's model and Feynman's solution of it, from the band masses, the Born charges and the vibrations at Γ", "program": "dft", "known_error": "In our tests on six simple semiconductors and halides, the electrons' coupling lay within 20% of the value that follows from measurements in five (listed by Devreese, arXiv:cond-mat/0004497) and was half of it in CuCl (whose measured phonon we took from memory), and holes, edges of d or f bands and compounds of Pb, Bi or Po weren't tested."}, "notes": ["Spin–orbit coupling is left out. Where an edge is made of the levels of Pt, other than s levels, it can change that carrier's mass severalfold, and the other values change with the mass.", "Masses are in electron masses, at the polar phonons' energy from each band edge, and α is the Fröhlich coupling. The model leaves out short-range forces, which can trap a carrier whatever its α.", "Here k is in the reciprocal vectors of the cell that is given.", "The remaining notes are on the crystal's structure and ground state.", "In our tests on compounds of Rh, Ir, Pd, Pt or Au with oxygen or a halogen, the gap in r²SCAN was typically 30 to 50% narrower than HSE06's, which may itself be too wide."], "caution": "Some of these results are doubtful; see the notes after them.", "values": {"electron_frohlich_coupling": 1.56, "electron_polaron_binding_meV": 99, "electron_polaron_mass_m_e": 2.4, "hole_frohlich_coupling": 2.19, "hole_polaron_binding_meV": 140, "hole_polaron_mass_m_e": 5.3, "mean_longitudinal_polar_phonon_meV": 62}, "structure": {"cell": {"a": 6.223, "c": 15.366}, "sites": [["Ca", "6c", 0, 0, 0.3548], ["Pt", "9d", 0.5, 0, 0.5], ["O", "6c", 0, 0, 0.1045], ["O", "18h", 0.149, 0.851, 0.2377]], "relaxed_in": "r²SCAN", "starting_structure": "a measured one from the Crystallography Open Database"}, "ground_state": {"method": "r²SCAN", "program": "dft", "energy_above_hull_meV_per_atom": 0, "magnetic_order": "none"}, "notes_on_the_results": {"notes": ["ε∞ is 5.20 and ε₀ is 8.80, and 1/ε∞ − 1/ε₀, as a mean over directions, is 0.0817. The longitudinal polar modes that screen most lie between 32 and 81 meV.", "Electrons, at a point near k = (0, 0.38, 0.11): the conductivity mass is 1.7, and α uses ⟨√m⟩² = 1.6. Summed over the polar modes, α is 1.56, and with a mean phonon of 62 meV the length √(ħ/2mω) is 6.2 Å. The polaron is bound by 98.5 meV, and its mass is 2.4. With the band's anisotropy, the coupling adds to the polaron's mass, to first order, as α = 1.78 would in a round band. By direction and band, the masses run from about 0.81 to 4.2 or more, so one mass stands for them only roughly.", "Holes, at Γ: the conductivity mass is 3.4, and α uses ⟨√m⟩² = 3.2. Summed over the polar modes, α is 2.19, and with a mean phonon of 62 meV the length √(ħ/2mω) is 4.4 Å. The polaron is bound by 140 meV, and its mass is 5.3. So heavy a carrier, with so short a length, may really be a small polaron, which this model doesn't describe.", "Each band within 0.12 eV of an edge is calculated out to 0.4 Å⁻¹ from it, and interpolated smoothly between the calculated directions. The conductivity mass is from the carriers' mean squared speed in those bands, by Boltzmann's weights. Their kT is set to two fifths of the phonons' energy, so that a parabolic band's current would be carried at that energy.", "For the coupling and the range of masses, a band is taken as a parabola in each direction, which understates α and the polaron's mass where it flattens further out. Where it doesn't reach the phonons' energy, the parabola is fitted where it comes nearest to that, and is rough. In the coupling, a split-off band counts by its Boltzmann factor at 300 K, or is left out if it's over 0.04 eV away and flat in some direction. A polaron's mass is the conductivity mass times the factor that Feynman's whole solution gives for the ellipsoid that best fits its band.", "With so narrow a calculated gap, ε∞ and a light band's mass can be far off, and the polarons' values with them.", "The remaining notes are on the crystal's structure and ground state.", "Learned potentials relaxed some other structures of this formula and put them higher, and DFT didn't calculate them, so one may still be lower."]}, "run_times": {"this_property": ["r²SCAN DFPT Γ-point phonons, permittivity and Born charges with their ground state (13 atoms, 108 k-points, 108-point k-mesh for the density and further k-points of its own for the field's response): 32 s on 16 vCPUs (AMD EPYC).", "r²SCAN single point with band energies (13 atoms, 4×4×4 k-mesh, bands at 197 k-points): 14 s on 16 vCPUs (AMD EPYC).", "r²SCAN single point with band energies, 2 runs (13 atoms, 4×4×4 k-mesh): 6 s (bands at 1 k-point) and 12 s (bands at 56 k-points) on 4 vCPUs (AMD EPYC).", "Together these used 13 vCPU-minutes."]}}